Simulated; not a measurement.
{"property": "capture of carriers at a defect's level", "host": "wurtzite AlN", "formula": "AlN", "space_group": "P6_3mc", "defect": "Zr on a site of Al next to an interstitial N", "symbol": "Zr_Al–N_i", "level": "(-1/-2)", "method": "Every value is calculated by DFT, and not measured, in our plane-wave PAW DFT code. Each is under its method's name: the screened hybrid HSE06; DD-r²SCAN, which is r²SCAN with a share of 1/ε∞ = 0.236 of unscreened exact exchange; the middle-range hybrid HISS; or plain r²SCAN, whose gap is too narrow. The cell has 160 sites, on r²SCAN's lattice, with one mean-value k-point and smooth cutoffs centred on 480 eV (HSE06 and HISS) and 510 eV (DD-r²SCAN and r²SCAN). Each charge's start came from a search of many sites, shapes and spins in r²SCAN and HSE06, on an earlier build. HSE06 relaxed those starts. To find two states that a downhill path joins, one charge's structure is then given the other charge and relaxed. Each method relaxed both states at those spins, and followed each along the line through the minima, with closed shells kept unpolarised. Lower electronic states were searched for at both minima's structures, and not at the other points. The points take a looser SCF tolerance than the default, which moved a test's energy by under 0.2 meV. Where the carrier leaves its orbital on the defect, the difference of the two curves is extended as a straight line. Levels have Kumagai and Oba's correction (Phys. Rev. B 89, 195205), and count from that method's own band edges. The ions beyond the cell are added, as a second vibration that a point charge displaces, to the relaxation energies, Huang–Rhys factors, light, barriers and cross-sections. Cross-sections follow Alkauskas, Yan and Van de Walle (Phys. Rev. B 90, 075202), on each method's anharmonic curves. All take HSE06's electron–phonon coupling with the bands within 26 meV of the edge, uncorrected for the cell's charge, and a point charge's Sommerfeld factor at HSE06's harmonic mean mass. That analysis is by our own code. There is no spin–orbit coupling, dispersion term, vibrational entropy or narrowing of the gap by vibrations.", "lab_check": {"result": "This kind missed most of the marks that were set before it was compared with measurements. Only its levels passed. The figures are HSE06's, mostly for Si, Ge and GaN, and no gate oxide or silicon nitride was checked.", "levels": "Passed in HSE06 and DD-r²SCAN, and missed in the other two. 55 of 57 were found, and missed by 0.13 eV on average (10% of the gap), and by up to 0.67. DD-r²SCAN's missed by 0.13, HISS's by 0.18 and r²SCAN's by 0.28. Differences within a host missed by 0.14 eV, which is 90% of their mean size, though those over 0.2 eV had the right sign in 93% of pairs. The only three in oxides (Ga₂O₃ and ZnO) were all about 0.4 eV too shallow (34 to 71% of their depth). HSE06's gaps of GaN and AlN are 8% too narrow, and the other hybrids' 5 to 16% too wide. Oxides' gaps may be further off.", "relaxation_energies": "Missed. 20 were too large by 0.17 eV on average (53% of the measured mean), as an offset and not a factor, and the other hybrids' were larger still. In GaN about 0.07 eV of that comes from how the measured ones are defined. Changes within a host were good to 28%, and those over 0.1 eV had the right sign in 96% of pairs. Ten phonon energies were 37% too low, largely as they leave out the ions beyond the cell.", "light": "Missed. All 16 energies were too low, by 0.45 eV on average (17%; DD-r²SCAN's missed by 12% and HISS's by 11%) and by up to 1.3 in ZnO, though changes over 0.2 eV within a host all had the right sign. Ten widths in GaN were within 11% on average, but their order was unreliable.", "cross_sections": "Missed badly. 30 of 44 got a value. The 16 that release under three times their relaxation energy were off by a median factor of 10, and by up to 10⁵. The other 14 were off by a median factor of about 6,000, and by up to 10¹⁰ or more, nearly all too low, as were all 7 at attractive centres.", "barriers": "Missed. The cross-sections' own had a value for only 11, which missed by 0.02 eV on average, or as much as their size. Of the 16 classical barriers on the curves, 8 were under 0.1 eV, and the rest were 0.12 to 2.3 eV. So a high barrier or a small cross-section here doesn't show that the real capture is slow."}, "known_error": "A random sample, of 69 levels of 25 defects, was repeated in HSE06 in a cell about twice as large, at one k-point. In gaps over 2 eV the levels moved by 0.3% of the gap on average, the relaxation energies by 1.5% of their mean and the barriers by 5% of theirs. In narrower gaps those were 1.3%, 7% and 27%, the last mostly in a few cases. Cross-sections typically moved under twofold, but at worst by over 10⁵ (in Ge). By the later, fuller set of those repeats, about one in nine distances between the minima, and one in seven Huang–Rhys factors, moved by 10% or more. Searching 26 crossings in all coordinates changed their barriers by about 20% of their mean, and lowered 5 by over 0.1 eV. In a small cell, VASP's HSE06 repeated 172 sums of the two relaxation energies to 0.3% of their mean in the wider gaps, and to 0.5% in the narrower. In one more it ended in another electronic state, and was 55% higher. A barrier that rests on an extended curve is rough. Searching 61 defects again, with three times the random moves, found a lower state at 7 of their 183 stable charges (4%).", "definitions": "Q is the mass-weighted distance along the straight line from the higher charge's minimum (x = 0) to the lower's (x = 1). A charge's relaxation energy is its energy at the other's structure above its own minimum. Its phonon energy is from the cell's curvature along Q about that minimum, and its Huang–Rhys factor counts the phonons in its relaxation. A barrier on the curves is the least classical energy at which the two states meet, with the carrier at its band's edge. Tunnelling or a crossing off the line can make a real activation energy far lower, and a repulsive centre's field adds to it. Marcus's is (released − λ)²/4λ, for the mean relaxation energy λ, where the two are within twofold. A capture is inverted if it releases more than the final charge's relaxation energy. Light's energies are vertical ones, between the level and that band's edge. They're given where they lie in the gap and both charges keep the carrier on the defect, and don't show that it glows. A width is at half height, for a Gaussian. It takes one vibration along the line for all those in the cell, and so is narrower than they would give wherever soft and stiff ones both take part. A cross-section is for direct capture by many phonons alone, into one final structure, and is the coefficient over √(3kT/m), with the density-of-states mass. It leaves out capture through excited or hydrogen-like states, other vibrations, Auger capture and light, so a real one can be far larger. The carrier is taken to be in its band, though many oxides trap holes by themselves. A host's atom between the sites, with an empty site beside it, has sometimes just swung aside by about 1 Å, with its bonds whole. A small v is a vacancy.", "notes_with_values_in_HSE06_unless_they_name_another_method": ["Some of these results are doubtful; see the notes after them."], "band_gap_eV": {"HSE06": 5.59, "DD-r²SCAN": 6.65, "HISS": 6.62, "r²SCAN": 4.91}, "level_above_valence_band_eV": {"HSE06": 3.22, "DD-r²SCAN": 3.78, "HISS": 3.71, "r²SCAN": 2.74}, "distance_between_the_minima_u½Å": {"HSE06": 1.86, "DD-r²SCAN": 1.92, "HISS": 1.96, "r²SCAN": 1.81}, "longest_move_of_an_atom_Å": {"HSE06": 0.2, "DD-r²SCAN": 0.21, "HISS": 0.22, "r²SCAN": 0.19}, "part_of_each_relaxation_energy_from_ions_beyond_the_cell_eV": 0.2, "states": [{"charge": -1, "net_spin_μB": 1, "structure_in_HSE06": "One Zr lies on a 4-fold site of Al, with 5 N at 2.05 to 2.11 Å. One N lies between the sites, with 5 Al at 1.95 to 2.32 Å, 1 Zr at 2.05 Å and 3 N at 2.08 to 2.31 Å. Those two atoms are 2.05 Å apart.", "relaxation_energy_eV": {"HSE06": 1.13, "DD-r²SCAN": 1.22, "HISS": 1.3}, "phonon_energy_meV": {"HSE06": 48, "DD-r²SCAN": 49, "HISS": 50, "r²SCAN": 47}, "Huang_Rhys_factor": {"HSE06": 21.0, "DD-r²SCAN": 23.0, "HISS": 24.0, "r²SCAN": 19.0}}, {"charge": -2, "net_spin_μB": 0, "structure_in_HSE06": "One Zr lies on a 4-fold site of Al, with 6 N at 2.08 to 2.94 Å. One N lies between the sites, with 5 Al at 1.95 to 2.05 Å, 1 Zr at 2.11 Å and 3 N at 2.28 to 2.31 Å. Those two atoms are 2.11 Å apart.", "relaxation_energy_eV": {"HSE06": 1.41, "DD-r²SCAN": 1.51, "HISS": 1.58, "r²SCAN": 1.31}, "phonon_energy_meV": {"HSE06": 57, "DD-r²SCAN": 58, "HISS": 58, "r²SCAN": 56}, "Huang_Rhys_factor": {"HSE06": 23.0, "DD-r²SCAN": 24.0, "HISS": 25.0, "r²SCAN": 21.0}}], "electron_capture": {"reaction": "Zr_Al–N_i(-1) + e⁻ → Zr_Al–N_i(-2)", "centre": "repulsive", "energy_released_eV": {"HSE06": 2.37, "DD-r²SCAN": 2.87, "HISS": 2.91, "r²SCAN": 2.17}, "Marcus's_barrier_eV": {"HSE06": 0.24, "DD-r²SCAN": 0.41, "HISS": 0.38, "r²SCAN": 0.21}, "emitted_light_eV": {"HSE06": 0.96, "DD-r²SCAN": 1.36, "HISS": 1.33, "r²SCAN": 0.86}, "its_width_at_0_K_eV": {"HSE06": 0.7, "DD-r²SCAN": 0.73, "HISS": 0.74, "r²SCAN": 0.68}, "absorbed_light_that_frees_the_carrier_eV": {"HSE06": 3.5, "DD-r²SCAN": 4.09, "HISS": 4.21, "r²SCAN": 3.19}, "direct_multiphonon_cross_section_at_300_K_cm²": {"HSE06": 3.4e-19, "DD-r²SCAN": 2.1e-20, "HISS": 3.2e-20, "r²SCAN": 5.6e-19}, "its_range_among_the_hybrids_in_decades": 1.2, "in_HSE06": {"coupling_eV_per_u½Å": 0.019, "coupling_taken_at": "Zr_Al–N_i(-2)", "Sommerfeld_factor_at_300_K": 0.0077, "coefficient_at_300_K_cm³_per_s": 7.2e-12, "cross_section_cm²": {"150 K": 4.5e-20, "450 K": 1.1e-18}, "its_activation_energy_near_300_K_eV": 0.08}}, "hole_capture": {"reaction": "Zr_Al–N_i(-2) + h⁺ → Zr_Al–N_i(-1)", "centre": "attractive", "energy_released_eV": {"HSE06": 3.22, "DD-r²SCAN": 3.78, "HISS": 3.71, "r²SCAN": 2.74}, "barrier_rests_on_an_extended_curve_in": "HSE06, DD-r²SCAN, HISS and r²SCAN", "Marcus's_barrier_eV": {"HSE06": 0.75, "DD-r²SCAN": 1.06, "HISS": 0.89, "r²SCAN": 0.53}, "emitted_light_eV": {"HSE06": 2.09, "DD-r²SCAN": 2.56, "HISS": 2.41, "r²SCAN": 1.72}, "its_width_at_0_K_eV": {"HSE06": 0.57, "DD-r²SCAN": 0.59, "HISS": 0.6, "r²SCAN": 0.53}, "absorbed_light_that_frees_the_carrier_eV": {"HSE06": 4.63, "DD-r²SCAN": 5.29, "HISS": 5.29, "r²SCAN": 4.05}, "doubts_on_the_cross_section": "With the coupling at Zr_Al–N_i(-2) instead, HSE06 gives 7.9e-23 cm². An attractive centre often captures much faster through its hydrogen-like states.", "direct_multiphonon_cross_section_at_300_K_cm²": {"HSE06": 9.2e-22, "DD-r²SCAN": 1.2e-24, "HISS": 3.2e-23, "r²SCAN": 8.5e-20}, "its_range_among_the_hybrids_in_decades": 2.9, "in_HSE06": {"coupling_eV_per_u½Å": 0.037, "coupling_taken_at": "Zr_Al–N_i(-1)", "Sommerfeld_factor_at_300_K": 32.0, "coefficient_at_300_K_cm³_per_s": 8.5e-15, "cross_section_cm²": {"150 K": 5.8e-22, "450 K": 3.5e-21}, "its_activation_energy_near_300_K_eV": 0.06}}, "agreement_between_methods": {"the_level_lies": {"in the gap's upper half": "HSE06, DD-r²SCAN, HISS and r²SCAN"}, "the_lower_barrier_on_the_curves_is": {"the electron's": "HSE06, DD-r²SCAN, HISS and r²SCAN"}, "the_electron's_capture_is": {"inverted": "HSE06, DD-r²SCAN, HISS and r²SCAN"}, "the_hole's_capture_is": {"inverted": "HSE06, DD-r²SCAN, HISS and r²SCAN"}, "range_of_λ_among_the_hybrids_as_percent_of_its_mean": 12}, "atoms_in_HSE06": {"orbital_that_takes_the_carrier": "By Löwdin's projections at x = 0.5 and one k-point, which can make like atoms differ, it has 50% on N1 (mostly p), 15% on N2 (mostly p), 6% on N5 (mostly p) and 6% on N6 (mostly p), and 1% on the half of the atoms that is furthest from the defect.", "bonds_and_near_distances_that_change_most_Å_from_-1_to_-2": ["Al5–N1 2.320 → 2.048", "Al4–N1 2.235 → 2.002", "N1–N2 2.08 → 2.31", "Al3–N1 2.082 → 1.946", "Al1–N1 1.948 → 2.027", "N7–Al2 1.941 → 2.013", "Al4–N8 1.948 → 2.015"], "columns": "atom | place at x = 0, in Å from the defect's middle | move to x = 1, in Å | moments at x = 0 and 1, in μB | Bader charges likewise", "nearest_atoms": ["Zr1 | 0.79 -0.34 0.56 | -0.02 0.00 -0.03 | 0.02 0.00 | 2.31 2.30", "N1 | -0.79 0.34 -0.56 | 0.03 0.18 -0.07 | 0.50 0.00 | -1.76 -2.31", "Al1 | -2.23 -0.28 0.59 | 0.04 0.00 -0.04 | 0.02 0.00 | 2.49 2.49", "Al2 | -0.77 -1.23 -1.80 | -0.02 0.08 0.10 | 0.03 0.00 | 2.49 2.49", "N2 | -0.81 -1.62 0.12 | -0.01 -0.01 0.06 | 0.19 0.00 | -2.08 -2.24", "Al3 | -2.22 1.35 -1.69 | 0.03 0.01 0.03 | 0.02 0.00 | 2.49 2.50", "N3 | 2.53 -1.36 0.01 | 0.00 -0.01 0.01 | 0.00 0.00 | -2.32 -2.33", "N4 | 0.82 -0.38 2.67 | 0.01 -0.01 -0.01 | 0.00 0.00 | -2.31 -2.33", "N5 | 0.96 1.71 0.11 | 0.10 -0.02 0.06 | 0.05 0.00 | -2.24 -2.25", "Al4 | 0.76 1.41 -1.78 | -0.08 0.00 0.07 | 0.02 0.00 | 2.49 2.49", "N6 | -2.49 1.63 0.20 | -0.08 -0.04 0.04 | 0.04 0.00 | -2.42 -2.44", "Al5 | -0.78 2.33 0.64 | 0.00 -0.13 -0.09 | 0.01 0.00 | 2.49 2.49", "N7 | -0.72 -3.07 -2.41 | 0.00 0.03 0.03 | 0.00 0.00 | -2.48 -2.47", "N8 | 2.37 2.31 -2.41 | -0.02 0.00 0.01 | 0.00 0.00 | -2.48 -2.47"]}, "curves_in_HSE06": {"columns": "x | Q in u½Å | the cell's energy in eV above its own minimum, of Zr_Al–N_i(-1) | of Zr_Al–N_i(-2). Brackets mark a point that the curve leaves out, as one charge's electrons are changing their state there or before it, and a dash one that wasn't obtained.", "points": ["-1.61 | -3.00 | 2.481 | (6.108)", "-1.18 | -2.19 | 1.398 | (4.914)", "-0.78 | -1.45 | 0.606 | 3.537", "-0.38 | -0.71 | 0.144 | 2.238", "0.00 | 0.00 | 0.000 | 1.210", "0.25 | 0.46 | 0.059 | 0.697", "0.50 | 0.93 | 0.236 | 0.318", "0.75 | 1.39 | 0.527 | 0.082", "1.00 | 1.86 | 0.932 | 0.000", "1.33 | 2.47 | (1.436) | 0.154", "1.65 | 3.06 | – | 0.619", "1.95 | 3.63 | – | 1.423", "2.26 | 4.19 | – | 2.629"]}, "host_crystal": {"primitive_cell_Å": ["3.1071 0.0000 0.0000", "-1.5536 2.6908 0.0000", "0.0000 0.0000 4.9789"], "supercell_matrix": [[-4, 0, 0], [1, -2, 2], [2, 5, 0]], "nearest_image_Å": 12.4, "means_over_directions_in_r²SCAN": {"optical_permittivity": 4.24, "static_permittivity": 8.23, "mean_longitudinal_optical_phonon_meV": 113}, "masses_of_one_band_and_valley_in_HSE06": {"electron": {"density_of_states": 0.3, "harmonic_mean": 0.3}, "hole": {"density_of_states": 1.6, "harmonic_mean": 0.64}}}, "notes_on_the_results": {"notes_with_values_in_HSE06_unless_they_name_another_method": ["This Zr_Al–N_i(-1) lies 0.11 eV above the lowest that was found at that charge, and so is metastable. The level between the two charges' lowest states is at 3.34 eV from the valence band's edge."]}, "run_times": ["HSE06 relaxation and search for lower electronic states in our DFT code, 4 runs (161 atoms): 15 to 27 s each on one H100.", "HSE06 in our DFT code: both charges' relaxations, the points of both curves, and the searches for lower electronic states (161 atoms): 166 s on one H100.", "HSE06 relaxation of the perfect supercell, and band edges in the primitive cell, in our DFT code (160 atoms): 16 s on one H200.", "HSE06 electron–phonon couplings with the band edges in our DFT code (161 atoms): 77 s on one H100.", "DD-r²SCAN in our DFT code: both charges' relaxations, the points of both curves, and the searches for lower electronic states (161 atoms): 182 s on one H100.", "DD-r²SCAN relaxation of the perfect supercell, and band edges in the primitive cell, in our DFT code (160 atoms): 17 s on one H200.", "HISS in our DFT code: both charges' relaxations, the points of both curves, and the searches for lower electronic states (161 atoms): 222 s on one H100.", "HISS relaxation of the perfect supercell, and band edges in the primitive cell, in our DFT code (160 atoms): 34 s on one H200.", "r²SCAN in our DFT code: both charges' relaxations, the points of both curves, and the searches for lower electronic states (161 atoms): 572 s on 32 vCPUs (Intel Xeon Platinum 8488C).", "r²SCAN relaxation of the perfect supercell, and band edges in the primitive cell, in our DFT code (160 atoms): 12 s on one H200."]}